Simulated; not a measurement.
{"formula": "Ag2CdSiTe2Se2", "space_group": "Fmm2", "property": "large polarons", "method": {"name": "r²SCAN+rVV10, by Fröhlich's model and Feynman's solution of it, from the band masses, the Born charges and the vibrations at Γ, with the response to a field in r²SCAN", "program": "dft", "known_error": "In our tests on six simple semiconductors and halides, the electrons' coupling lay within 20% of the value that follows from measurements in five (listed by Devreese, arXiv:cond-mat/0004497) and was half of it in CuCl (whose measured phonon we took from memory), and holes, edges of d or f bands and compounds of Pb, Bi or Po weren't tested."}, "notes": ["Spin–orbit coupling is left out. Where an edge is made of the levels of Te or Se, other than s levels, it can change that carrier's mass severalfold, and the other values change with the mass.", "Masses are in electron masses, at the polar phonons' energy from each band edge, and α is the Fröhlich coupling. The model leaves out short-range forces, which can trap a carrier whatever its α.", "Here k is in the reciprocal vectors of the cell that is given.", "The remaining notes are on the crystal's structure and ground state.", "r²SCAN+rVV10 puts Cu's and Ag's filled d levels too high, so such a compound's gap is typically 0.6 to 1.1 eV too narrow, and can close."], "caution": "Some of these results are doubtful; see the notes after them.", "structure": {"cell": {"a": 8.439, "b": 8.712, "c": 12.215}, "sites": [["Ag", "8b", 0.25, 0.25, 0], ["Cd", "4a", 0, 0, 0.2311], ["Si", "4a", 0, 0, 0.7289], ["Te", "8c", 0, 0.2275, 0.8553], ["Se", "8d", 0.2205, 0, 0.6175]], "relaxed_in": "r²SCAN+rVV10", "starting_structure": "a calculated one from the Open Quantum Materials Database"}, "values": {"electron_frohlich_coupling": 0.275, "electron_polaron_binding_meV": 5.5, "electron_polaron_mass_m_e": 0.11, "hole_frohlich_coupling": 0.701, "hole_polaron_binding_meV": 14, "hole_polaron_mass_m_e": 0.62, "mean_longitudinal_polar_phonon_meV": 20}, "ground_state": {"method": "r²SCAN+rVV10", "program": "dft", "energy_above_hull_meV_per_atom": 70, "magnetic_order": "none"}, "notes_on_the_results": {"notes": ["ε∞ is 8.33 and ε₀ is 11.3, and 1/ε∞ − 1/ε₀, as a mean over directions, is 0.0312. The longitudinal polar modes that screen most lie between 8 and 48 meV. One mean stands for them only roughly.", "Electrons, at Γ: the conductivity mass is 0.10, and α uses ⟨√m⟩² = 0.10. Summed over the polar modes, α is 0.28, and with a mean phonon of 20 meV the length √(ħ/2mω) is 43.2 Å. The polaron is bound by 5.5 meV, and its mass is 0.11.", "Holes, at the zone-boundary point k = (1, 0, 0): the conductivity mass is 0.52, and α uses ⟨√m⟩² = 0.75. Summed over the polar modes, α is 0.70, and with a mean phonon of 20 meV the length √(ħ/2mω) is 16.0 Å. The polaron is bound by 14.0 meV, and its mass is 0.62. With the band's anisotropy, the coupling is taken to add to the polaron's mass as α = 1.07 would in a round band. By direction and band, the masses run from about 0.21 to 3.9 or more, so one mass stands for them only roughly. Another valley at Γ, 0.12 eV further from the gap, is left out.", "The lowest vibration at Γ, at 18 cm⁻¹, is too near zero to tell whether the crystal would distort.", "With so narrow a calculated gap, ε∞ and a light band's mass can be far off, and the polarons' values with them."]}, "run_times": {"this_property": ["r²SCAN+rVV10 finite-difference Γ-point phonons with their ground state (8 atoms, 180 k-points): 2.2 min on 16 vCPUs (AMD EPYC).", "r²SCAN DFPT permittivity and Born charges with their ground state (8 atoms, 180 k-points, further k-points of its own for the field's response): 79 s on 16 vCPUs (AMD EPYC).", "r²SCAN+rVV10 single point with band energies, 5 runs (8 atoms, 96 k-points): from 16 s (bands at 6 k-points) to 24 s (bands at 56 k-points) on 4 vCPUs (AMD EPYC), summing to 1.7 min.", "Together these used 63 vCPU-minutes."]}}